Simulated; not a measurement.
{"formula": "YSc4Mg", "space_group": "P4/mmm", "property": "electric field gradients and quadrupole couplings", "method": {"name": "r²SCAN", "program": "dft", "known_error": "In our tests on 74 crystals, none a known magnet or with a U, 83 quadrupole couplings lay typically 10% from the measured ones, but small ones can be far off, and in four salts with nearly degenerate d orbitals Fe's Mössbauer splittings were mostly 1.6 to 3 times too large."}, "notes": ["The gradients are for atoms at rest. Vzz is the tensor's principal value of largest size. A coupling is the size of eQVzz/h, for the isotope's tabulated quadrupole moment Q (Stone, IAEA, INDC(NDS)-0833, 2021). A site's number counts its element's sites in the structure's order.", "The gradients are those of the magnetic state, whose order, uneven filling of the orbitals or slight distortion can give a site a gradient or an asymmetry that the structure's symmetry forbids. Where it makes a site's atoms differ, the largest is given. An NQR line leaves out the hyperfine field of that order, which would split it.", "The remaining notes are on the crystal's structure and ground state.", "r²SCAN can give a metal moments that are too large, or that the real one lacks, and can choose the wrong order."], "caution": "Some of these results are doubtful; see the notes after them.", "structure": {"cell": {"a": 3.542, "c": 12.381}, "sites": [["Y", "1a", 0, 0, 0], ["Sc", "2g", 0, 0, 0.3459], ["Sc", "2h", 0.5, 0.5, 0.1875], ["Mg", "1d", 0.5, 0.5, 0.5]], "relaxed_in": "r²SCAN", "starting_structure": "a calculated one from the Alexandria database"}, "values": {"sites": {"Y": {"Vzz_1e21_V_per_m2": -2.92, "asymmetry": 0.0}, "Sc1": {"Vzz_1e21_V_per_m2": 0.48, "asymmetry": 0.0, "Vzz_axis": "along c", "isotope": "45Sc", "quadrupole_coupling_size_MHz": 2.53, "highest_NQR_line_MHz": 0.543}, "Sc2": {"Vzz_1e21_V_per_m2": 1.61, "asymmetry": 0.0, "Vzz_axis": "along c", "isotope": "45Sc", "quadrupole_coupling_size_MHz": 8.54, "highest_NQR_line_MHz": 1.83}, "Mg": {"Vzz_1e21_V_per_m2": -0.49, "asymmetry": 0.0, "isotope": "25Mg", "quadrupole_coupling_size_MHz": 2.38, "highest_NQR_line_MHz": 0.714}}}, "ground_state": {"method": "r²SCAN", "program": "dft", "energy_above_hull_meV_per_atom": 76, "magnetic_order": "ferrimagnetic", "kind_of_order_is_decided_in_this_method": false}, "notes_on_the_results": {"notes": ["At Y and Mg, a coarser mesh of k-points may change the gradient by up to a quarter, or by 0.04 × 10²¹ V/m² where it is small.", "The remaining notes are on the crystal's structure and ground state.", "The magnetic order is undecided, since the lowest states are too close to rank with confidence."]}, "run_times": {"this_property": ["r²SCAN single point with electric field gradients, 2 runs (6 atoms, spin-polarised): 34 s (1,200 k-points) and 57 s (2,560 k-points) on 16 vCPUs (AMD EPYC)."]}}